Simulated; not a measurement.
{"formula": "Cd2GeP4", "space_group": "Pnma", "property": "point defect", "of": {"defect": "S on P's site", "site": ["P", "4c", 0.0992, 0.25, 0.9621]}, "method": {"name": "r²SCAN supercell at one k-point, searched from several starting structures in PBEsol, corrected for its size, and set against HSE06's band edges", "program": "VASP 6.6.1, with our DFT code for the band edges and the permittivity, and pydefect 0.10.1 for the correction"}, "caution": "Some of these results are doubtful; see the notes after them.", "values": {"host_band_gap_eV": 1.26, "stable_charges": [1, -1], "further_charges_may_be_stable": true, "transition_levels": [{"charges": "+1/-1", "above_valence_band_eV": 1.21, "below_conduction_band_eV": 0.06}], "formation_energy_with_fermi_level_at_valence_band_top_eV": {"+1": 0.08, "-1": 2.5}, "formation_energy_with_fermi_level_in_mid_gap_eV": 0.71, "growth_for_these_energies": {"favours_the_defect": "most", "chemical_potentials_from_elements_at_0_K_eV": {"S": -1.11, "P": -0.05}, "in_equilibrium_with": ["the phases into which the crystal would decompose, in its place", "solid CdP₂ from the Materials Project", "solid CdP₄ from the Materials Project", "solid CdS from the Materials Project"]}}, "structure": {"cell": {"a": 7.056, "b": 7.043, "c": 12.35}, "sites": [["Cd", "8d", 0.0914, 0.0185, 0.1331], ["Ge", "4c", 0.418, 0.25, 0.9206], ["P", "4c", 0.0959, 0.25, 0.4168], ["P", "4c", 0.0992, 0.25, 0.9621], ["P", "8d", 0.0433, 0.5151, 0.6708]], "relaxed_in": "r²SCAN", "starting_structure": "a guess, made by putting other elements into another crystal's structure, and relaxing or resizing it with learned potentials"}, "ground_state": {"method": "r²SCAN", "program": "our DFT code", "energy_above_hull_meV_per_atom": 31, "magnetic_order": "none"}, "notes_on_the_results": {"notes": ["Charges from +1 to −1 were calculated, in a supercell of 56 atoms whose images lie 10.0 Å apart. There, at one mean-value k-point, away from Γ, VASP relaxed 13 defect structures with PBEsol, and then, with r²SCAN, the best at each charge that the defect held. A relaxation stops, often at its first step in the second functional, once it is predicted to gain under 4 meV more in the first or 8 meV in the second, and that gain is counted. One that runs out of steps may have up to 50 meV left. The size correction (after Kumagai and Oba) uses a static permittivity of 13.5 to 15.4 by axis. Of three sites it is on the one that is lowest at a charge of +1, by 0.54 and 0.98 eV in PBEsol. Its other charges were started only there, and on another site its levels may differ.", "Aligned by the mean electrostatic potential, HSE06's valence-band top lies 0.24 eV below r²SCAN's, and its conduction-band bottom 0.16 eV above r²SCAN's, whose gap is 0.87 eV with the supercell's settings. Unless it is said below, a deep level stays put while those edges move, so its depth changes by that edge's shift.", "The level (+1/−1) takes more than one electron at once, but there the charge 0 lies 0.03 eV higher by a hydrogen-like estimate, so near that a negative U isn't shown.", "At a charge of +1, it has 1 Ge at 2.30 Å and 4 Cd at 2.72 to 2.81 Å, where P had 1 Ge at 2.31 Å and 4 Cd at 2.60 to 2.67 Å. At a charge of −1, it has 4 Cd at 2.53 to 2.72 Å and 1 Ge at 2.76 Å, where P had 1 Ge at 2.31 Å and 4 Cd at 2.60 to 2.67 Å, and lies 0.4 Å off the site.", "These energies put the crystal 31 meV per atom above its competing phases of other formulas, so it is taken as level with them, which narrows the chemical potentials' range or fixes them.", "The level (+1/−1) lies so near the conduction-band bottom that the charge −1 may not be stable. Only the nearest neighbours are listed, so longer bonds may be left out.", "The remaining notes are on the crystal's structure and ground state.", "At its size, the gap in r²SCAN is typically 20 to 40% too narrow, by our tests, and can be under half the real one."], "on_the_method": {"known_error": "Twenty donors' levels were 0.15 eV from measured ones on average, but the seven deeper than 0.1 eV were 0.4 off and the worst 1.4; formation energies were 0.5 eV off for Schottky and Frenkel pairs, nearly all in halides, and a like calculation of neutral oxygen vacancies was 0.8 eV off."}}, "run_times": {"this_property": ["Our DFT code, r²SCAN single point (28 atoms, 18 k-points): 19 s on 4 vCPUs (AMD EPYC).", "Our DFT code, HSE06 single point with band energies (28 atoms, 24 k-points, bands at 6 k-points): 4.4 min on 32 vCPUs (AMD EPYC).", "Our DFT code, r²SCAN single point with band energies (28 atoms, 32 k-points, bands at 4 k-points): 36 s on 4 vCPUs (AMD EPYC).", "Our DFT code, r²SCAN DFPT Γ-point phonons, permittivity and Born charges with their ground state (28 atoms, 48 k-points, 320-point k-mesh for the density and further k-points of its own for the field's response): 7.6 min on 16 vCPUs (AMD EPYC).", "pydefect, finite-size charge corrections, 12 runs: 2 s each on 4 vCPUs (Intel Xeon), summing to 24 s.", "Its runs, timed or not, include those on the perfect crystal, and any on an element, but not those behind its hull of competing phases."]}}